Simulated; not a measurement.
{"formula": "TaNb2O6", "space_group": "P4_2/mnm", "property": "Bader charges", "method": {"name": "r²SCAN, with Bader's analysis of the density", "program": "our DFT code", "known_error": "In our tests on over 100 crystals, our DFT code's and VASP's mean charges of an element differed by 0.01 e in the median, and by about 0.3 e at most, in perchlorates, where our DFT code's match a calculation with all the electrons."}, "notes": ["A Bader charge is not an oxidation state: in a salt it's usually smaller, and in an alloy it also counts how the atoms share the space.", "Our own script averages the atoms' charges, and gives any maximum of the density on a bond between two like atoms of a non-metal or metalloid to those atoms.", "Electrons between the atoms, as in an electride, count as an atom's unless the density has a maximum there.", "The values leave out spin–orbit coupling."], "values": {"mean_charges_e": {"Ta": 2.97, "Nb": 2.32, "O": -1.27}, "mean_basin_volumes_Å3": {"Ta": 9.1, "Nb": 10.7, "O": 12.7}}, "structure": {"cell": {"a": 4.923, "c": 8.823}, "sites": [["Ta", "2a", 0, 0, 0], ["Nb", "4e", 0, 0, 0.3492], ["O", "4f", 0.2798, 0.2798, 0], ["O", "8j", 0.2983, 0.2983, 0.3363]], "relaxed_in": "r²SCAN", "starting_structure": "a calculated one from the Alexandria database"}, "ground_state": {"method": "r²SCAN", "program": "our DFT code", "energy_above_hull_meV_per_atom": 37, "magnetic_order": "none"}, "run_times": {"this_property": ["Our DFT code, r²SCAN single point with Bader charges (18 atoms, 392 k-points): 26 s on 4 vCPUs (Intel Xeon)."]}}